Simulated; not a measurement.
{"formula": "C2H5NaO6P2Zn", "space_group": "P2_1/c", "property": "point defect", "of": {"defect": "S on O's site", "site": ["O", "4e", 0.4336, 0.0756, 0.1447]}, "method": {"name": "r²SCAN+rVV10 supercell at one k-point, searched from several starting structures in PBEsol, corrected for its size, and set against HSE06's band edges", "program": "VASP 6.6.1, with our DFT code for the band edges and the permittivity, and pydefect 0.10.1 for the correction"}, "notes": ["The remaining notes are on the crystal's structure and ground state.", "The gap in r²SCAN+rVV10 is typically 20 to 30% too narrow, by our tests."], "caution": "Some of these results are doubtful; see the notes after them.", "structure": {"cell": {"a": 5.235, "b": 16.1, "c": 9.866, "beta": 120.79}, "sites": [["Na", "4e", 0.2431, 0.1501, 0.3197], ["Zn", "4e", 0.4801, 0.6882, 0.3931], ["H", "4e", 0.0944, 0.5623, 0.5933], ["H", "4e", 0.2216, 0.6097, 0.7775], ["H", "4e", 0.2348, 0.5122, 0.9753], ["H", "4e", 0.2665, 0.1233, 0.675], ["H", "4e", 0.3825, 0.093, 0.869], ["C", "4e", 0.2525, 0.6078, 0.6759], ["C", "4e", 0.4265, 0.0842, 0.7727], ["P", "4e", 0.1563, 0.7082, 0.5811], ["P", "4e", 0.3345, 0.5231, 0.2192], ["O", "4e", 0.0152, 0.5382, 0.1723], ["O", "4e", 0.1478, 0.2355, 0.9459], ["O", "4e", 0.1476, 0.7005, 0.4231], ["O", "4e", 0.3802, 0.5425, 0.0753], ["O", "4e", 0.3987, 0.7309, 0.19], ["O", "4e", 0.4336, 0.0756, 0.1447]], "relaxed_in": "r²SCAN+rVV10", "starting_structure": "a measured one from the Crystallography Open Database"}, "values": {"host_band_gap_eV": 6.58, "stable_charges": [1, 0], "transition_levels": [{"charges": "+1/0", "above_valence_band_eV": 0.85, "below_conduction_band_eV": 5.73}], "formation_energy_with_fermi_level_at_valence_band_top_eV": {"+1": 0.09, "0": 0.94}, "formation_energy_with_fermi_level_in_mid_gap_eV": 0.94, "growth_for_these_energies": {"chemical_potentials_from_elements_at_0_K_eV": {"S": -1.13, "O": -3.25}, "in_equilibrium_with": ["the phases into which the crystal would decompose, in its place", "elemental C", "solid CH₄ from the Materials Project", "solid NaPO₃ from the Materials Project", "solid Na₂ZnP₂O₇ from the Materials Project", "solid ZnS from the Materials Project"]}, "unpaired_electrons": {"+1": 1, "0": 0}, "capture_of_a_carrier": {"charge_before": 1, "captures": "electron", "zero_phonon_line_eV": 5.73, "relaxation_energy_eV": 0.98, "mean_phonon_energy_meV": 88, "huang_rhys_factor": 11.1, "classical_barrier_to_nonradiative_capture_eV": 5.74, "emission_peak_if_radiative_eV": 4.75, "emission_width_at_300_K_eV": 0.72}}, "ground_state": {"method": "r²SCAN+rVV10", "program": "our DFT code", "energy_above_hull_meV_per_atom": 30, "magnetic_order": "none"}, "notes_on_the_results": {"notes": ["Charges from +2 to −2 were calculated, in a supercell of 136 atoms whose images lie 9.9 Å apart. There, at one mean-value k-point, away from Γ, VASP relaxed 16 defect structures with PBEsol, and then, with r²SCAN+rVV10, the best at each charge that the defect held. A relaxation stops, often at its first step in the second functional, once it is predicted to gain under 4 meV more in the first or 8 meV in the second, and that gain is counted. One that runs out of steps may have up to 50 meV left. The size correction (after Kumagai and Oba) uses a static permittivity of 4.7 to 5.1 by axis. Of three sites it is on the one that is lowest at a charge of 0, by 0.06 and 0.44 eV in PBEsol. Its other charges were started only there, and on another site its levels may differ. Of the six sites that O has, only three were calculated.", "Aligned by the mean electrostatic potential, HSE06's valence-band top lies 0.71 eV below r²SCAN+rVV10's, and its conduction-band bottom 0.47 eV above r²SCAN+rVV10's, whose gap is 5.40 eV with the supercell's settings. Unless it is said below, a deep level stays put while those edges move, so its depth changes by that edge's shift.", "At a charge of 0, it has 1 P at 2.00 Å, 1 Zn at 2.28 Å and 1 H at 2.34 Å, where O had 1 P at 1.52 Å and 1 Zn at 1.95 Å, and lies 0.6 Å off the site. At a charge of +1, with one unpaired electron and 64% of the atoms' spin on one S, it has 1 P at 2.07 Å, 1 H at 2.40 Å and 1 Zn at 2.41 Å, where O had 1 P at 1.52 Å, 1 Zn at 1.95 Å and 1 H at 2.56 Å, and lies 0.7 Å off the site, and 2 H atoms have moved 0.6 to 0.8 Å away from the defect's site.", "By these energies the crystal can't form from H₂ and O₂ at 1000 K and 1 bar (−0.71 eV for H and −1.10 eV for O), so, of the growths that its competing phases allow, the one that needs the least of those gases is taken, whether or not it is the best. These energies put the crystal 30 meV per atom above its competing phases of other formulas, which is within the functional's error, so it is taken as level with them, which narrows the chemical potentials' range or fixes them.", "At a charge of +1 the defect can capture an electron from the conduction-band bottom, which frees 5.73 eV. The atoms then move, by 2.7 amu^½ Å in mass-weighted distance, and give 0.98 eV to phonons, so the emission peaks at 4.75 eV. Of that relaxation, 0.30 eV is the correction for the cell's size, mostly for the ions' polarisation beyond it. The motion and its forces are only those within the cell. By the forces that set off that motion, the phonons' mean energy is 88 meV, and so the Huang–Rhys factor is 11. That makes the band 0.69 eV wide at half its height in the cold, and 0.72 eV at 300 K. The two states' parabolas cross 5.7 eV up, which is the classical barrier to capture without light. Any error in HSE06's gap passes into these energies. Stiff modes rule the phonons' mean energy, so the Huang–Rhys factor is a lower bound. The electron is taken from its band's edge, though by this method it first traps itself in this crystal, by 0.53 eV, which would lower the zero-phonon line by as much. In our tests in GaN, this method's emission peaks were 0.15 to 0.9 eV too low.", "With the Fermi level at the valence-band top, the formation energy is 1.51 eV at a charge of +2. By these runs that charge is never stable, and in a larger cell the defect may not keep it.", "The supercell's shape and volume were held, and the strain around this S reaches its images, so the formation energies may be too high or too low.", "By this method, the last hole at a charge of +1 is bound hardly more deeply, if at all, than one that traps itself in the perfect crystal, which gains 1.23 eV with its self-interaction avoided. So it may belong or pass to the host, and that charge may not be stable. An electron that might trap itself beside it wasn't sought. Only the nearest neighbours are listed, so longer bonds may be left out. HSE06 often makes so wide a gap too narrow, by a few tenths of an eV or, in the widest, by over 2 eV, so levels may lie further from one edge or both than is given, and one just inside the true gap may be missed. The edges' error also passes into the formation energies of charged states, and of those with a shallow or localised carrier."], "on_the_method": {"known_error": "This sort of defect wasn't checked systematically, but donors' levels deeper than 0.1 eV were 0.4 eV from measured ones on average, and anion vacancies' 0.6 eV; formation energies were 0.5 eV off for Schottky and Frenkel pairs, nearly all in halides, and a like calculation of neutral oxygen vacancies was 0.8 eV off."}}, "run_times": {"this_property": ["Our DFT code, r²SCAN single point, 2 runs (68 atoms): 12 s (12 k-points) and 19 s (56 k-points) on 16 vCPUs (AMD EPYC).", "Our DFT code, r²SCAN single point with band energies, 4 runs (68 atoms): from 13 s (12 k-points, bands at 10 k-points) to 31 s (30 k-points, bands at 4 k-points) on 16 vCPUs, summing to 86 s.", "Our DFT code, HSE06 single point (68 atoms, 8 k-points): 3.2 min on 32 vCPUs (Intel Xeon).", "Our DFT code, r²SCAN DFPT Γ-point phonons, permittivity and Born charges with their ground state (68 atoms, 12 k-points, further k-points of its own for the field's response): 5.5 min on 16 vCPUs (Intel Xeon).", "pydefect, finite-size charge corrections, 14 runs: 2 to 4 s each on 4 vCPUs (AMD EPYC), summing to 41 s.", "Its runs, timed or not, include those on the perfect crystal, and any on an element, but not those behind its hull of competing phases."]}}